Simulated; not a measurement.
{"formula": "NiPd2", "space_group": "C2/m", "property": "relaxed structure and formation energy", "method": {"name": "r²SCAN", "program": "dft", "known_error": "On magnetic metals in our tests, it missed measured formation enthalpies by 0.08 eV per atom and volumes by 2% on average. Its competing phases and elements may have used any of our builds. Put on one zero, their energies agreed within 0.13 meV per atom in nine of ten, but about one magnetic run in fifty ended in another state."}, "notes": ["A learned potential took the relaxation's first steps, and DFT finished it. No distortion of lower symmetry was looked for, except any that an order of spins or orbitals brings, so the crystal may be unstable against one.", "The hull is built from a list of measured and predicted phases of these elements, in the same method. Most of those were relaxed by a learned potential and then loosely by DFT, which in a few left the potential's cell as it was.", "In our tests the cohesive energies of 22 transition metals missed by 0.4 eV per atom on average, and a compound carries its elements' errors in proportion.", "The states at the Fermi level are averaged over about 0.1 eV.", "A label such as Pd1 counts that element's sites, in the structure's order.", "The formation energy is relative to ferromagnetic fcc Ni and fcc Pd (ferromagnetic in r²SCAN, unlike the real metal; the moments lower that metal by about 10 meV per Pd atom).", "r²SCAN can give a metal moments that are too large, or that the real one lacks, and can choose the wrong order."], "structure": {"cell": {"a": 10.222, "b": 2.722, "c": 6.225, "beta": 106.81}, "sites": [["Ni", "4i", 0.1442, 0, 0.028], ["Pd", "4i", 0.195, 0, 0.6495], ["Pd", "4i", 0.4753, 0, 0.7199]], "relaxed_in": "r²SCAN", "before_relaxation": {"source": "a calculated one from the Alexandria database", "space_group": "C2/m", "cell": {"a": 10.459, "b": 2.764, "c": 6.119, "beta": 106.56}, "sites": [["Ni", "4i", 0.161, 0, 0.0418], ["Pd", "4i", 0.1827, 0, 0.6294], ["Pd", "4i", 0.4778, 0, 0.7451]]}}, "values": {"formation_energy_eV_per_atom": 0.01, "energy_above_hull_meV_per_atom": 30, "cohesive_energy_eV_per_atom": 4.27, "band_gap_eV": 0.0, "states_at_fermi_level_per_eV_per_atom": 0.66, "unenhanced_sommerfeld_coefficient_mJ_per_K2_per_mol_of_atoms": 1.55, "density_g_per_cm3": 10.88, "volume_Å3_per_atom": 13.82, "magnetic_order": "ferromagnetic", "kind_of_order_is_decided_in_this_method": true, "net_moment_μB_per_formula_unit": 1.59, "dimensions_of_bonding": 3, "is_polar": false, "nearest_neighbours_Å": {"Ni–Pd": 2.56}, "neighbours": {"Ni": "7 Pd at 2.56 to 2.63 Å and 5 Ni (2 at 2.66, 2 at 2.72 and 1 at 2.87 Å) [anticuboctahedron]", "Pd1": "3 Ni (1 at 2.56 and 2 at 2.58 Å) and 9 Pd at 2.72 to 2.80 Å [anticuboctahedron]", "Pd2": "4 Ni (2 at 2.57 and 2 at 2.63 Å) and 8 Pd at 2.72 to 2.92 Å [anticuboctahedron]"}, "lowest_mixture_of_other_formulas": [{"formula": "NiPd3", "space_group": "P4/mmm", "share_of_atoms": 0.889, "formation_energy_eV_per_atom": -0.023, "structure_is_by_analogy": true}, {"formula": "Ni", "share_of_atoms": 0.111}], "energy_above_that_mixture_meV_per_atom": 30}, "notes_on_the_results": {"notes": ["Another structure of this formula, one from Alexandria in space group I4/mmm, lies 26 meV per atom below the crystal. That structure has a formation energy of −0.017 eV per atom and 13.6 Å³ per atom, and is listed with 3 atoms in its primitive cell. On its own mesh of k-points, that structure's gap is zero in r²SCAN."]}, "run_times": {"relaxation_and_ground_state": ["The learned potential PET-OMat, first guess at the structure, which DFT may not use (6 atoms): 8 s on 4 vCPUs (AMD EPYC).", "r²SCAN single point, 5 runs (6 atoms): from 12 s (120 k-points, spin-polarised) to 38 s (540 k-points, spin-polarised, light settings) on 4 vCPUs (AMD EPYC), summing to 2.1 min.", "r²SCAN single point, 16 runs (spin-polarised): from 8 s (12 atoms, 324 k-points, light settings) to 54 s (24 atoms, 160 k-points, light settings) on 16 vCPUs (AMD EPYC), summing to 6.0 min.", "r²SCAN relaxation, 2 runs (spin-polarised): 24 s (6 atoms, 480 k-points, 7 steps) and 36 s (12 atoms, 576 k-points, 5 steps) on 16 vCPUs (AMD EPYC).", "r²SCAN single point with band energies, 2 runs (6 atoms, 1,152 k-points, bands at 388 k-points, spin-polarised): 25 to 27 s each on 16 vCPUs (AMD EPYC).", "Together these used 2.2 vCPU-hours."]}}